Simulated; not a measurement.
{"material": "amorphous SiO₂/largely crystalline HfO₂ with an oxide layer of 50% Be and 50% Zr", "family": "dipole layers between amorphous silica and largely crystalline hafnia", "design": {"dopant": "Zr", "codopant": "Be", "share": 50}, "added_cations_1e14_per_cm2": {"Be": 3.63, "Zr": 3.63}, "method": "Learned potentials made this structure. NEP89 quenched the two films, and PET-MAD relaxed them, and then, with every mass set to 25 u, melted the middle of the stack at 5000 K, held it at 3200 K for 4.5 ps, cooled it to 1400 K in 9 ps and then to 100 K, and relaxed it. r²SCAN at 500 eV (PAW, Γ point, dipole correction) then relaxed it for up to 12 steps, towards 0.12 eV/Å. Atoms tagged 0 stayed where the potentials put them, and those tagged 2 moved as one body. The undoped stacks' and crystalline oxides' values were calculated beforehand in the DFT code, with the same PAW files. A threshold shift is the vacuum step of a blank, which is the same stack with a layer of HfO₂, less this stack's.", "check_against_measurements": "This method missed its check: for six elements, differences between mean shifts were 0.32 V off, where 0.25 was allowed and predicting no change gives 0.44. That supports a large change's direction, and not its size. The other quantities are unchecked. No measured shift was compared for Be. No measured shift was compared for Zr.", "limits": "There is no silicon channel, gate metal or fixed charge, and the layer was put at the interface by hand. The potentials have no explicit long-range electrostatics. PET-MAD's energies favour large dipoles more than r²SCAN's do, so it probably exaggerates differences between layers. The slab's free faces can set its gap. The melt's height is fixed by an assumed volume for each oxide, which the added thickness mostly repeats.", "note": "This is one small glass. Its step scatters from glass to glass by 0.6 to 1.2 V, depending on the layer, so only the mean of many is a prediction. A state's shares are as the DFT code divides it among the atoms, and another division would give other shares.", "zero_of_the_shifts": "The blank only adds HfO₂ to HfO₂, which should shift nothing, yet its vacuum step lies 0.26 ± 0.05 V from that of the stack with no layer, for an unknown cause. So the zero of these shifts is unsure by about that much, and those from the blank were mostly more negative than the measured ones.", "threshold_shift_of_all_cells_V": {"mean": 0.034, "standard_error": 0.067, "cells": 128, "mean_from_the_stack_with_no_layer": 0.299}, "r2SCAN": {"vacuum_step_hafnia_less_silica_eV": -2.242, "slab_gap_eV": 4.103, "highest_filled_state_shares": {"O": 0.94, "Si": 0.03, "Hf": 0.0, "Be": 0.02, "Zr": 0.01}, "lowest_empty_state_shares": {"O": 0.33, "Si": 0.01, "Hf": 0.17, "Be": 0.0, "Zr": 0.49}, "threshold_shift_V": 0.82, "largest_force_left_eV_per_angstrom": 0.107, "dopants": {"Be": {"effective_coordination_number": 2.8, "oxygen_bond_angstrom": 1.549, "share_of_its_oxygens_on_Si": 0.4, "share_of_its_oxygens_on_Hf": 0.4}, "Zr": {"effective_coordination_number": 4.13, "oxygen_bond_angstrom": 2.004, "share_of_its_oxygens_on_Si": 0.28, "share_of_its_oxygens_on_Hf": 0.61}}, "Si_O_Si_bridges": 44, "oxygens_on_one_Si": 8, "O_O_bonds": 0}, "structure_from_the_learned_potentials": {"cell_angstrom": [10.5, 10.5, 29.0], "elements": "O O Si O O O O O O Si Si O Si Si Si O O O Si O O O Si O O O Si Si O O Si O O O Si O Si O O Si O O O O O Si O Si O Si Si O O Si Si Si O O O O O Si O O O O Si Si O O O O Hf Hf O Hf O O Hf O Hf O O Hf Hf O Hf O Hf O O O O O O Hf O O O O O Hf O Hf O O Hf Hf O O Hf O O O O O O O O O Hf O O O O Hf O O Hf Hf Hf O O Hf O Hf Hf O O O O O Hf O O Be Be O Zr O O O Be O O Zr O Zr Be O O O O Zr", "tags": "10000100011111010100010000011110100100011101110110011100100100010010101011121212111122212122221111112211112121212221212212112212111122222222112211111111111111111111", "positions_angstrom": [[5.37, 4.062, 10.395], [2.27, 1.735, 8.643], [4.449, 5.534, 6.445], [8.019, 7.15, 5.453], [8.524, 3.012, 6.677], [0.524, 4.163, 10.735], [5.318, 6.712, 5.704], [0.569, 9.319, 8.893], [6.514, 10.289, 7.943], [2.773, 0.814, 9.888], [0.584, 7.027, 12.588], [5.767, 8.658, 9.94], [8.776, 1.32, 12.303], [1.039, 10.193, 12.342], [6.81, 8.898, 8.76], [8.562, 4.559, 14.996], [5.598, 1.404, 6.08], [8.33, 9.047, 9.371], [6.651, 0.181, 6.345], [6.735, 7.722, 7.65], [9.37, 0.597, 8.096], [1.768, 0.233, 10.993], [8.494, 4.187, 7.79], [1.124, 5.967, 8.568], [9.398, 8.479, 7.144], [2.342, 7.92, 7.422], [1.857, 1.486, 7.055], [9.493, 3.787, 10.428], [2.106, 10.485, 13.53], [9.478, 6.505, 12.847], [8.118, 6.104, 11.989], [7.057, 4.287, 8.49], [4.224, 4.262, 12.475], [2.818, 5.676, 6.351], [5.484, 4.293, 8.835], [3.368, 1.309, 15.999], [4.62, 2.615, 6.578], [8.17, 0.663, 5.908], [8.886, 5.684, 7.374], [5.912, 8.083, 11.445], [0.622, 8.634, 12.427], [5.0, 6.722, 11.564], [1.88, 10.378, 6.823], [1.461, 6.51, 13.809], [8.976, 2.472, 11.164], [1.44, 5.351, 10.093], [4.791, 5.529, 8.04], [3.91, 3.623, 10.983], [5.508, 9.21, 12.514], [1.972, 9.331, 8.056], [1.638, 6.504, 7.102], [8.572, 5.094, 10.81], [7.47, 0.459, 12.063], [5.233, 5.557, 12.68], [9.27, 1.555, 6.773], [6.573, 7.714, 6.031], [1.193, 6.554, 11.142], [0.367, 1.914, 6.496], [4.869, 4.063, 5.845], [4.302, 8.71, 15.224], [4.868, 2.918, 8.179], [9.285, 6.987, 6.491], [3.149, 9.836, 9.048], [7.458, 7.52, 11.573], [9.59, 3.572, 8.818], [6.321, 9.27, 5.558], [4.714, 7.18, 15.365], [9.541, 9.507, 8.4], [3.622, 2.006, 10.772], [3.066, 2.214, 6.258], [2.89, 4.611, 10.179], [0.346, 6.641, 6.1], [4.926, 4.141, 19.486], [8.418, 4.295, 19.325], [10.307, 3.156, 19.392], [3.152, 0.684, 22.01], [8.142, 5.526, 17.639], [8.402, 9.775, 21.531], [4.878, 9.471, 19.462], [6.651, 7.37, 23.545], [10.1, 1.557, 18.179], [2.14, 3.206, 17.516], [1.386, 0.536, 17.991], [6.669, 1.594, 18.09], [10.152, 5.931, 22.021], [3.148, 4.557, 23.495], [8.405, 3.267, 23.118], [6.609, 8.357, 19.73], [4.903, 8.518, 23.116], [4.889, 2.852, 17.765], [1.403, 7.047, 21.729], [4.9, 1.802, 21.725], [4.902, 7.05, 21.727], [3.15, 9.808, 23.478], [8.285, 8.002, 17.907], [8.363, 9.475, 19.427], [2.104, 4.261, 15.278], [10.153, 0.487, 12.415], [4.987, 0.307, 17.95], [10.156, 8.438, 19.608], [10.15, 7.37, 23.544], [3.152, 5.93, 22.022], [3.182, 0.357, 19.847], [1.554, 4.231, 19.406], [3.381, 6.375, 16.049], [9.983, 5.684, 19.777], [6.651, 5.934, 22.018], [3.255, 1.505, 18.091], [10.156, 2.117, 23.538], [6.699, 0.389, 19.847], [8.402, 8.521, 23.116], [3.203, 3.028, 19.703], [8.407, 4.526, 21.538], [1.406, 1.801, 21.719], [1.397, 9.773, 21.531], [6.687, 3.088, 19.561], [6.654, 9.813, 23.488], [3.104, 8.361, 19.739], [4.907, 9.774, 21.532], [10.157, 4.559, 23.496], [1.41, 9.551, 19.434], [3.152, 2.114, 23.545], [6.66, 5.618, 19.831], [4.751, 6.244, 14.055], [4.897, 4.523, 21.539], [4.901, 3.266, 23.12], [1.386, 5.659, 18.004], [6.652, 4.56, 23.49], [3.068, 6.934, 18.254], [6.541, 6.945, 18.256], [10.248, 7.015, 18.133], [3.176, 5.635, 19.88], [8.4, 7.05, 21.727], [10.154, 0.682, 22.012], [6.652, 2.12, 23.541], [1.402, 8.517, 23.116], [6.652, 0.684, 22.013], [3.154, 7.367, 23.547], [10.151, 9.811, 23.486], [8.403, 1.801, 21.725], [1.45, 8.173, 17.859], [10.127, 0.415, 19.897], [1.405, 3.266, 23.117], [1.402, 4.522, 21.536], [8.416, 2.861, 17.769], [2.093, 5.767, 14.91], [5.806, 2.07, 14.883], [6.867, 1.745, 15.993], [8.624, 2.708, 15.531], [8.455, 0.346, 17.899], [4.792, 5.385, 17.877], [10.01, 6.944, 16.11], [1.32, 3.256, 16.169], [0.027, 2.382, 16.238], [5.22, 3.494, 15.024], [3.963, 4.11, 16.266], [6.886, 5.365, 12.832], [3.751, 0.014, 14.587], [6.201, 0.072, 12.763], [6.244, 6.948, 16.02], [4.815, 8.001, 17.964], [8.657, 2.049, 13.744], [5.396, 0.948, 13.863], [8.292, 6.288, 15.69]]}, "structure_after_r2SCAN": {"cell_angstrom": [10.5, 10.5, 29.0], "elements": "O O Si O O O O O O Si Si O Si Si Si O O O Si O O O Si O O O Si Si O O Si O O O Si O Si O O Si O O O O O Si O Si O Si Si O O Si Si Si O O O O O Si O O O O Si Si O O O O Hf Hf O Hf O O Hf O Hf O O Hf Hf O Hf O Hf O O O O O O Hf O O O O O Hf O Hf O O Hf Hf O O Hf O O O O O O O O O Hf O O O O Hf O O Hf Hf Hf O O Hf O Hf Hf O O O O O Hf O O Be Be O Zr O O O Be O O Zr O Zr Be O O O O Zr", "tags": "10000100011111010100010000011110100100011101110110011100100100010010101011121212111122212122221111112211112121212221212212112212111122222222112211111111111111111111", "positions_angstrom": [[5.368, 4.043, 10.392], [2.27, 1.735, 8.643], [4.449, 5.534, 6.445], [8.019, 7.15, 5.453], [8.524, 3.012, 6.677], [0.525, 4.116, 10.728], [5.318, 6.712, 5.704], [0.569, 9.319, 8.893], [6.514, 10.289, 7.943], [2.758, 0.802, 9.886], [0.571, 6.968, 12.593], [5.772, 8.646, 9.945], [8.728, 1.276, 12.277], [0.987, 10.141, 12.312], [6.81, 8.898, 8.76], [8.42, 4.418, 15.068], [5.598, 1.404, 6.08], [8.33, 9.05, 9.373], [6.651, 0.181, 6.345], [6.735, 7.722, 7.65], [9.37, 0.597, 8.096], [1.755, 0.213, 10.998], [8.494, 4.187, 7.79], [1.124, 5.967, 8.568], [9.398, 8.479, 7.144], [2.342, 7.92, 7.422], [1.857, 1.486, 7.055], [9.49, 3.754, 10.43], [2.014, 10.444, 13.539], [9.47, 6.45, 12.851], [8.111, 6.061, 11.994], [7.057, 4.287, 8.49], [4.207, 4.224, 12.464], [2.818, 5.676, 6.351], [5.484, 4.293, 8.835], [3.291, 1.168, 16.031], [4.62, 2.615, 6.578], [8.17, 0.663, 5.908], [8.886, 5.684, 7.374], [5.915, 8.037, 11.436], [0.602, 8.575, 12.414], [4.995, 6.68, 11.542], [1.88, 10.378, 6.823], [1.433, 6.46, 13.833], [8.952, 2.443, 11.16], [1.435, 5.313, 10.082], [4.791, 5.529, 8.04], [3.907, 3.59, 10.969], [5.509, 9.133, 12.535], [1.972, 9.331, 8.056], [1.638, 6.504, 7.102], [8.568, 5.051, 10.821], [7.38, 0.473, 12.07], [5.214, 5.521, 12.663], [9.27, 1.555, 6.773], [6.573, 7.714, 6.031], [1.19, 6.494, 11.156], [0.367, 1.914, 6.496], [4.869, 4.063, 5.845], [4.214, 8.6, 15.257], [4.868, 2.918, 8.179], [9.285, 6.987, 6.491], [3.149, 9.836, 9.048], [7.457, 7.468, 11.552], [9.59, 3.572, 8.818], [6.321, 9.27, 5.558], [4.639, 7.068, 15.38], [9.541, 9.507, 8.4], [3.626, 1.974, 10.763], [3.066, 2.214, 6.258], [2.884, 4.571, 10.16], [0.346, 6.641, 6.1], [4.834, 3.968, 19.519], [8.317, 4.126, 19.352], [10.228, 2.985, 19.421], [3.056, 0.482, 22.047], [8.008, 5.357, 17.681], [8.306, 9.574, 21.569], [4.786, 9.305, 19.498], [6.554, 7.169, 23.582], [9.995, 1.392, 18.209], [2.077, 3.07, 17.539], [1.291, 0.39, 18.032], [6.57, 1.438, 18.118], [10.055, 5.73, 22.059], [3.052, 4.356, 23.532], [8.309, 3.065, 23.155], [6.517, 8.182, 19.774], [4.807, 8.317, 23.153], [4.798, 2.7, 17.798], [1.307, 6.846, 21.766], [4.804, 1.6, 21.762], [4.806, 6.848, 21.764], [3.053, 9.606, 23.515], [8.193, 7.83, 17.946], [8.267, 9.302, 19.451], [1.994, 4.157, 15.317], [10.076, 0.394, 12.341], [4.893, 0.153, 17.994], [10.062, 8.268, 19.644], [10.054, 7.168, 23.581], [3.056, 5.729, 22.059], [3.087, 0.177, 19.88], [1.474, 4.053, 19.442], [3.323, 6.238, 16.058], [9.876, 5.507, 19.811], [6.555, 5.732, 22.056], [3.163, 1.34, 18.119], [10.059, 1.915, 23.575], [6.606, 0.211, 19.878], [8.306, 8.32, 23.154], [3.11, 2.842, 19.743], [8.311, 4.324, 21.576], [1.31, 1.6, 21.757], [1.301, 9.572, 21.568], [6.592, 2.91, 19.601], [6.558, 9.612, 23.525], [3.003, 8.183, 19.789], [4.811, 9.573, 21.569], [10.06, 4.358, 23.533], [1.313, 9.386, 19.462], [3.056, 1.912, 23.582], [6.556, 5.439, 19.875], [4.719, 6.196, 14.038], [4.801, 4.322, 21.576], [4.805, 3.065, 23.157], [1.305, 5.499, 18.056], [6.556, 4.359, 23.527], [2.981, 6.777, 18.303], [6.444, 6.778, 18.306], [10.168, 6.844, 18.177], [3.092, 5.451, 19.921], [8.304, 6.849, 21.764], [10.058, 0.481, 22.049], [6.556, 1.918, 23.578], [1.306, 8.316, 23.153], [6.556, 0.483, 22.05], [3.058, 7.166, 23.585], [10.055, 9.61, 23.524], [8.307, 1.6, 21.762], [1.364, 8.018, 17.894], [10.026, 0.243, 19.927], [1.308, 3.064, 23.155], [1.306, 4.32, 21.574], [8.32, 2.698, 17.811], [2.016, 5.662, 14.929], [5.689, 1.959, 14.923], [6.762, 1.62, 16.016], [8.538, 2.556, 15.553], [8.357, 0.18, 17.922], [4.692, 5.236, 17.923], [9.924, 6.742, 16.17], [1.228, 3.139, 16.208], [-0.061, 2.27, 16.294], [5.099, 3.377, 15.065], [3.852, 3.978, 16.317], [6.867, 5.333, 12.839], [3.659, -0.099, 14.594], [6.132, 0.024, 12.774], [6.145, 6.829, 16.076], [4.719, 7.848, 18.016], [8.666, 1.966, 13.75], [5.298, 0.856, 13.884], [8.184, 6.159, 15.732]]}, "run_times": ["melt and quench of 2 cells with the learned potential PET-MAD, 64 runs (164 atoms): 2,131 to 5,766 s each on 4 vCPUs (AMD EPYC, Intel Xeon).", "r²SCAN relaxation, 128 runs (164 atoms): 101 to 643 s each on 16 vCPUs (AMD EPYC, Intel Xeon).", "HSE06 single point, 4 runs (164 atoms): 531 to 794 s each on 16 vCPUs (AMD EPYC, Intel Xeon)."]}